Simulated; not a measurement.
{"formula": "Fe2Al3Si", "space_group": "Fd-3m", "property": "magnetocrystalline anisotropy and orbital moments", "method": {"name": "r²SCAN with spin–orbit coupling, by second variation with a local stand-in for r²SCAN's exchange–correlation kernel in the spins' response", "program": "dft", "known_error": "We haven't tested its orbital moments against measurements."}, "notes": ["Orbital moments are means over a site's atoms, within atomic spheres, in second variation, and positive where parallel to the atom's spin.", "The finest k-mesh has 125 points, with 170 empty bands and a smearing of 0.1 eV.", "The remaining notes are on the crystal's structure and ground state.", "r²SCAN puts the magnetic metals Cr, Fe and Co too low in energy beside many of their compounds, so one that has been made can seem unstable, most of all where that element is among its competing phases.", "r²SCAN can give a metal moments that are too large, or that the real one lacks, and can choose the wrong order."], "values": {"anisotropy_constant_MJ_per_m3": null, "orbital_moments_μB": {"spins along a": {"Fe": 0.022}}}, "structure": {"origin_choice": 2, "cell": {"a": 10.727}, "sites": [["Fe", "32e", 0.2148, 0.2148, 0.2148], ["Al", "48f", 0.4232, 0.125, 0.125], ["Si", "16c", 0, 0, 0]], "relaxed_in": "r²SCAN", "starting_structure": "a calculated one from the Materials Project"}, "ground_state": {"method": "r²SCAN", "program": "dft", "energy_above_hull_meV_per_atom": 8, "magnetic_order": "antiferromagnetic"}, "notes_on_the_results": {"notes": ["In the calculated order, spins are parallel out to 2.72 Å, and opposed in all of the Fe–Fe pairs at 3.87 Å and in all at 4.73 Å. The real crystal's pattern can be another.", "Spin–orbit coupling is added to the collinear state by second variation. In r²SCAN the spin moments within atomic spheres are Fe ±1.27 μB.", "The crystal and its order are cubic, so to second order in the coupling no direction is favoured. The fourth-order constant that is left isn't calculated. In a metal it is usually some hundredths of a MJ/m³, but can be much more where an atom has a large orbital moment."]}, "run_times": {"this_property": ["r²SCAN single point with force-theorem magnetic anisotropy (24 atoms, 5×5×5 k-mesh, spin-polarised): 34 s on 16 vCPUs (AMD EPYC)."]}}